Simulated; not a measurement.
{"series": "Ions by the loss of X from Co(EtCp)X, in the gas", "what_changes": "the ligand X", "about": "These values are gathered from the members' own records, and the series may have further members that aren't given here. A pair of members is compared in the methods that have both. The methods disagree on it if two put it in opposite orders, each by more than any stated margin, and it's otherwise too close to tell if one is within that margin. Signs are counted likewise. A percentage is null where the mean size is within the margin. Agreement between methods doesn't show that they're right.", "quantities": [{"quantity": "the threshold at 0 K of dissociative attachment, with the electron on what is lost, in eV", "methods_and_checks": ["A threshold is the least energy that an electron has to bring for the parts at rest, with no barrier or resonance calculated, and a negative one means that the step gives out energy. Single points in PySCF, in a triple-zeta basis with diffuse functions (quadruple zeta for CCSD(T)), on ωB97X-D3(BJ) structures, with a shared spin–orbit shift and, unless the value is vertical, zero-point energy. A member may never have been made. Each ion has the lowest form that any start reached. Other isomers weren't searched for, and may lie lower. Thresholds of attachment aren't checked against measurements."], "members": [{"member": "e⁻ + Co(EtCp)2 → Co(EtCp) + EtCp⁻ (X = EtCp, ethylcyclopentadienyl)", "ωB97M-V": 1.98, "PBE0-D3(BJ)": 2.0, "r²SCAN-D4": 2.48, "B2GP-PLYP-D3(BJ)": 2.1}, {"member": "e⁻ + Co(EtCp)H → Co(EtCp) + H⁻ (X = H)", "ωB97M-V": 2.26, "PBE0-D3(BJ)": 2.42, "r²SCAN-D4": 2.39, "B2GP-PLYP-D3(BJ)": 2.15, "CCSD(T)": 2.26}, {"member": "e⁻ + Co(EtCp)F → Co(EtCp) + F⁻ (X = F)", "ωB97M-V": 2.07, "PBE0-D3(BJ)": 2.13, "r²SCAN-D4": 2.2, "B2GP-PLYP-D3(BJ)": 1.73}, {"member": "e⁻ + Co(EtCp)(OH) → Co(EtCp) + OH⁻ (X = OH, hydroxo)", "ωB97M-V": 2.53, "PBE0-D3(BJ)": 2.63, "r²SCAN-D4": 2.67, "B2GP-PLYP-D3(BJ)": 2.2}], "agreement": {"margin": 0.05, "all methods": {"on_each_member's_sign": {"agree": 4, "disagree": 0}, "on_each_pair's_order": {"agree": 3, "disagree": 2, "too_close_to_tell": 1}}, "PBE0-D3(BJ) against ωB97M-V": {"on_each_member's_sign": {"agree": 4, "disagree": 0}, "on_each_pair's_order": {"agree": 6, "disagree": 0}, "mean_difference": 0.085, "mean_absolute_difference_as_percent_of_the_mean_size": 3.8, "mean_absolute_difference_in_changes_between_members_as_percent_of_their_mean_size": 25.0}, "r²SCAN-D4 against ωB97M-V": {"on_each_member's_sign": {"agree": 4, "disagree": 0}, "on_each_pair's_order": {"agree": 4, "disagree": 2}, "mean_difference": 0.225, "mean_absolute_difference_as_percent_of_the_mean_size": 10.2, "mean_absolute_difference_in_changes_between_members_as_percent_of_their_mean_size": 60.9}, "B2GP-PLYP-D3(BJ) against ωB97M-V": {"on_each_member's_sign": {"agree": 4, "disagree": 0}, "on_each_pair's_order": {"agree": 3, "disagree": 1, "too_close_to_tell": 2}, "mean_difference": -0.165, "mean_absolute_difference_as_percent_of_the_mean_size": 10.2, "mean_absolute_difference_in_changes_between_members_as_percent_of_their_mean_size": 87.0}}}, {"quantity": "the threshold at 0 K of dissociative ionisation, in eV", "methods_and_checks": ["A threshold is the least energy that an electron has to bring for the parts at rest, with no barrier or resonance calculated, and a negative one means that the step gives out energy. Single points in PySCF, in a triple-zeta basis with diffuse functions (quadruple zeta for CCSD(T)), on ωB97X-D3(BJ) structures, with a shared spin–orbit shift and, unless the value is vertical, zero-point energy. A member may never have been made. Each ion has the lowest form that any start reached. Other isomers weren't searched for, and may lie lower. The check that follows covers only the members that are marked as within it. On 16 measured thresholds of dissociative ionisation (of halomethanes, three hydrides and three carbonyls), ωB97M-V is off by a mean of 0.25 eV (2.1%), which passes the limit of 3% that was set beforehand, as do its trends."], "members": [{"member": "e⁻ + Co(EtCp)2 → Co(EtCp)⁺ + EtCp + 2 e⁻ (X = EtCp, ethylcyclopentadienyl)", "ωB97M-V": 10.15, "PBE0-D3(BJ)": 10.01, "r²SCAN-D4": 10.49, "B2GP-PLYP-D3(BJ)": 10.68}, {"member": "e⁻ + Co(EtCp)H → Co(EtCp)⁺ + H + 2 e⁻ (X = H)", "ωB97M-V": 9.53, "PBE0-D3(BJ)": 9.4, "r²SCAN-D4": 9.51, "B2GP-PLYP-D3(BJ)": 9.51, "CCSD(T)": 9.58}, {"member": "e⁻ + Co(EtCp)F → Co(EtCp)⁺ + F + 2 e⁻ (X = F)", "ωB97M-V": 11.91, "PBE0-D3(BJ)": 11.75, "r²SCAN-D4": 11.93, "B2GP-PLYP-D3(BJ)": 11.93}, {"member": "e⁻ + Co(EtCp)(OH) → Co(EtCp)⁺ + OH + 2 e⁻ (X = OH, hydroxo)", "ωB97M-V": 10.74, "PBE0-D3(BJ)": 10.6, "r²SCAN-D4": 10.72, "B2GP-PLYP-D3(BJ)": 10.79}], "agreement": {"margin": 0.05, "all methods": {"on_each_member's_sign": {"agree": 4, "disagree": 0}, "on_each_pair's_order": {"agree": 6, "disagree": 0}}, "PBE0-D3(BJ) against ωB97M-V": {"on_each_member's_sign": {"agree": 4, "disagree": 0}, "on_each_pair's_order": {"agree": 6, "disagree": 0}, "mean_difference": -0.143, "mean_absolute_difference_as_percent_of_the_mean_size": 1.3, "mean_absolute_difference_in_changes_between_members_as_percent_of_their_mean_size": 1.2}, "r²SCAN-D4 against ωB97M-V": {"on_each_member's_sign": {"agree": 4, "disagree": 0}, "on_each_pair's_order": {"agree": 6, "disagree": 0}, "mean_difference": 0.08, "mean_absolute_difference_as_percent_of_the_mean_size": 0.9, "mean_absolute_difference_in_changes_between_members_as_percent_of_their_mean_size": 14.5}, "B2GP-PLYP-D3(BJ) against ωB97M-V": {"on_each_member's_sign": {"agree": 4, "disagree": 0}, "on_each_pair's_order": {"agree": 6, "disagree": 0}, "mean_difference": 0.145, "mean_absolute_difference_as_percent_of_the_mean_size": 1.5, "mean_absolute_difference_in_changes_between_members_as_percent_of_their_mean_size": 21.7}}}, {"quantity": "the threshold at 0 K of dissociative attachment, with the electron on what remains, in eV", "methods_and_checks": ["A threshold is the least energy that an electron has to bring for the parts at rest, with no barrier or resonance calculated, and a negative one means that the step gives out energy. Single points in PySCF, in a triple-zeta basis with diffuse functions (quadruple zeta for CCSD(T)), on ωB97X-D3(BJ) structures, with a shared spin–orbit shift and, unless the value is vertical, zero-point energy. A member may never have been made. Each ion has the lowest form that any start reached. Other isomers weren't searched for, and may lie lower. Thresholds of attachment aren't checked against measurements."], "members": [{"member": "e⁻ + Co(EtCp)2 → Co(EtCp)⁻ + EtCp (X = EtCp, ethylcyclopentadienyl)", "ωB97M-V": 2.99, "PBE0-D3(BJ)": 2.81, "r²SCAN-D4": 3.06, "B2GP-PLYP-D3(BJ)": 3.05}, {"member": "e⁻ + Co(EtCp)H → Co(EtCp)⁻ + H (X = H)", "ωB97M-V": 2.37, "PBE0-D3(BJ)": 2.2, "r²SCAN-D4": 2.07, "B2GP-PLYP-D3(BJ)": 1.88, "CCSD(T)": 2.15}, {"member": "e⁻ + Co(EtCp)F → Co(EtCp)⁻ + F (X = F)", "ωB97M-V": 4.75, "PBE0-D3(BJ)": 4.55, "r²SCAN-D4": 4.5, "B2GP-PLYP-D3(BJ)": 4.31}, {"member": "e⁻ + Co(EtCp)(OH) → Co(EtCp)⁻ + OH (X = OH, hydroxo)", "ωB97M-V": 3.58, "PBE0-D3(BJ)": 3.4, "r²SCAN-D4": 3.29, "B2GP-PLYP-D3(BJ)": 3.16}], "agreement": {"margin": 0.05, "all methods": {"on_each_member's_sign": {"agree": 4, "disagree": 0}, "on_each_pair's_order": {"agree": 6, "disagree": 0}}, "PBE0-D3(BJ) against ωB97M-V": {"on_each_member's_sign": {"agree": 4, "disagree": 0}, "on_each_pair's_order": {"agree": 6, "disagree": 0}, "mean_difference": -0.183, "mean_absolute_difference_as_percent_of_the_mean_size": 5.3, "mean_absolute_difference_in_changes_between_members_as_percent_of_their_mean_size": 1.2}, "r²SCAN-D4 against ωB97M-V": {"on_each_member's_sign": {"agree": 4, "disagree": 0}, "on_each_pair's_order": {"agree": 6, "disagree": 0}, "mean_difference": -0.193, "mean_absolute_difference_as_percent_of_the_mean_size": 6.6, "mean_absolute_difference_in_changes_between_members_as_percent_of_their_mean_size": 14.9}, "B2GP-PLYP-D3(BJ) against ωB97M-V": {"on_each_member's_sign": {"agree": 4, "disagree": 0}, "on_each_pair's_order": {"agree": 6, "disagree": 0}, "mean_difference": -0.323, "mean_absolute_difference_as_percent_of_the_mean_size": 10.3, "mean_absolute_difference_in_changes_between_members_as_percent_of_their_mean_size": 21.6}}}]}